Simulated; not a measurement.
{"material": "amorphous Nd₀.₆Si₀.₄O₁.₇ on 4H-SiC", "family": "amorphous insulators on GaN and silicon carbide", "design": {"channel": "4H-SiC", "host": "Nd", "guest": "Si", "share": 0.4, "nitrogen": 0}, "what": "one cell of amorphous Nd₀.₆Si₀.₄O₁.₇", "formula": "Nd22O63Si15", "method": "Quenched from the melt with the learned potential PET-MAD, which also gave the vibrations, and relaxed with its cell in r²SCAN (our DFT code). The gap with vibrations is from one snapshot, so its difference from the gap at rest is noisy. A gap is at Γ. It passes over one filled level for every 20 anions, and up to as many empty ones that are spread over fewer than ten atoms. The optical permittivity is from r²SCAN in VASP.", "check_against_measurements": {"summary": "Barriers for holes were compared with 18 photoemission values from three groups, mostly of simple oxides on GaN. A change of insulator within one group's values was 0.63 eV off, against 1.03 eV for predicting no change, but among the metal oxides alone it was hardly better than predicting no change. Barriers for electrons failed the same check (1.6 eV off, no better than no change), and oxynitrides, the interface's own dipole and the other properties are unchecked.", "properties": {"barrier for holes": {"bar": "missed, with an error in a change of 0.63 eV, where 0.5 was allowed and predicting no change gives 1.03", "least_change_taken_as_resolved": "0.65 eV"}}, "failed": {"barrier for electrons": "an error in a change of 1.63 eV, against a bar of 0.50 and 1.60 for predicting no change"}}, "known_limit": "Against 12 measured cases on GaN and SiC, ten of this method's conduction edges were within about 0.8 eV, as often high as low. MgO's was about 3 eV too low, and that of an oxide of Al and Ti 1.5 eV too high. So a change in the barrier for electrons between insulators was no better than predicting none. Where our DFT code holds a lanthanide's 4f shell in the core, it uses pslibrary's PAW files with an added f projector. That projector was set by agreement with VASP, so a repeat in VASP isn't wholly independent.", "caveats": ["The learned potential treated Nd as La. DFT has Nd with its 4f shell in the core, so the edges leave out any 4f levels.", "By our own rule, a cell is partly crystallised if its cations' strongest Bragg peak is over half a perfect crystal's. Glassy ones have 0.15 to 0.4 of it, and some lie between.", "The hybrid's gaps of these glasses can miss those of real films by about 2 eV either way. Silica's is 9.9 eV against a measured 8.9 (Afanas'ev and Stesmans, 2000), and MgO's barriers on GaN are 2.3 eV for holes and 0.1 for electrons, against a measured 1.2 and 2.8 (Supardan and colleagues, 2019)."], "quench_ps": 13.8, "partly_crystallised": false, "density_g_cm3": 5.153, "optical_permittivity_zz": 3.287, "gap_ev": {"r2scan": 4.812, "hse06": 5.85, "dielectric_dependent_pbe0": 7.105, "dielectric_dependent_pbe0_with_vibrations": 6.773}, "cations": {"Nd": {"anions_around": 7.227, "median_bond_angstrom": 2.469}, "Si": {"anions_around": 4.0, "median_bond_angstrom": 1.634}}, "largest_force_left_ev_angstrom": 0.028, "structure_from_learned_potential": {"lattice_angstrom": [[11.558, 0.0, 0.0], [0.0, 11.558, 0.0], [0.0, 0.0, 11.558]], "sites_fractional": [["Nd", 0.1343, 0.9902, 0.3724], ["Nd", 0.8069, 0.9531, 0.391], ["Nd", 0.1558, 0.241, 0.8398], ["Si", 0.3864, 0.49, 0.7415], ["Si", 0.6856, 0.9576, 0.1165], ["O", 0.2761, 0.2696, 0.023], ["O", 0.485, 0.8195, 0.7872], ["Nd", 0.259, 0.3638, 0.4731], ["O", 0.3527, 0.7487, 0.0489], ["O", 0.9893, 0.9652, 0.535], ["O", 0.02, 0.393, 0.391], ["O", 0.1523, 0.7986, 0.4225], ["O", 0.514, 0.5825, 0.0331], ["Nd", 0.6876, 0.638, 0.1516], ["O", 0.2549, 0.0202, 0.5763], ["O", 0.3177, 0.997, 0.0248], ["O", 0.5994, 0.2649, 0.3354], ["O", 0.6462, 0.8383, 0.1839], ["Si", 0.6301, 0.7593, 0.4853], ["O", 0.9626, 0.4591, 0.6803], ["Si", 0.9425, 0.0162, 0.6589], ["O", 0.0393, 0.3719, 0.9344], ["Nd", 0.8653, 0.4649, 0.8941], ["O", 0.5579, 0.9993, 0.0686], ["Nd", 0.1256, 0.8198, 0.6257], ["O", 0.3067, 0.4105, 0.8228], ["Si", 0.7, 0.2586, 0.9292], ["Nd", 0.8831, 0.8024, 0.8944], ["O", 0.4621, 0.3257, 0.1776], ["O", 0.0836, 0.5807, 0.1738], ["O", 0.8004, 0.0191, 0.6364], ["O", 0.4051, 0.189, 0.5568], ["O", 0.2992, 0.5287, 0.0636], ["O", 0.5836, 0.0439, 0.7061], ["O", 0.1026, 0.08, 0.9538], ["Si", 0.9555, 0.6027, 0.1201], ["Nd", 0.0475, 0.6347, 0.3754], ["O", 0.9795, 0.1476, 0.6891], ["O", 0.3628, 0.0052, 0.3208], ["O", 0.6789, 0.3778, 0.0049], ["Nd", 0.9189, 0.2908, 0.5636], ["O", 0.7927, 0.1918, 0.0109], ["O", 0.4394, 0.4279, 0.3818], ["O", 0.3744, 0.4722, 0.6056], ["O", 0.7369, 0.6539, 0.9543], ["Nd", 0.337, 0.1582, 0.1774], ["Nd", 0.7768, 0.3093, 0.189], ["Si", 0.9625, 0.6009, 0.6837], ["O", 0.4286, 0.6525, 0.2331], ["O", 0.7158, 0.8623, 0.7861], ["Nd", 0.1825, 0.6886, 0.9408], ["O", 0.637, 0.4624, 0.2504], ["O", 0.064, 0.661, 0.7647], ["Nd", 0.4529, 0.3874, 0.9819], ["O", 0.8856, 0.6899, 0.2006], ["O", 0.9798, 0.6374, 0.9854], ["O", 0.8802, 0.4811, 0.1127], ["O", 0.7428, 0.0491, 0.2069], ["O", 0.3491, 0.7774, 0.5993], ["Si", 0.2944, 0.1423, 0.6344], ["Si", 0.5292, 0.3807, 0.2887], ["Si", 0.176, 0.9879, 0.0314], ["O", 0.6326, 0.0759, 0.4499], ["O", 0.9809, 0.6662, 0.562], ["O", 0.1984, 0.2448, 0.6334], ["O", 0.8395, 0.6312, 0.7501], ["Nd", 0.4543, 0.9797, 0.5027], ["Si", 0.3968, 0.6243, 0.0986], ["Nd", 0.5604, 0.261, 0.6925], ["Si", 0.3666, 0.7658, 0.7371], ["O", 0.6402, 0.8742, 0.5727], ["O", 0.749, 0.2997, 0.8034], ["O", 0.9826, 0.2539, 0.2036], ["O", 0.0512, 0.1781, 0.4262], ["O", 0.5181, 0.8033, 0.4047], ["O", 0.9599, 0.9643, 0.2784], ["O", 0.6942, 0.2809, 0.5513], ["O", 0.2171, 0.5486, 0.4307], ["O", 0.1918, 0.2802, 0.2799], ["Nd", 0.9391, 0.0587, 0.107], ["Nd", 0.3984, 0.6269, 0.4487], ["Nd", 0.4417, 0.8634, 0.1992], ["Si", 0.0533, 0.2725, 0.3249], ["O", 0.3412, 0.1292, 0.7677], ["O", 0.9789, 0.9194, 0.7529], ["O", 0.5215, 0.4603, 0.7807], ["O", 0.5695, 0.2057, 0.9032], ["O", 0.1563, 0.0386, 0.1647], ["O", 0.3693, 0.6279, 0.7787], ["Nd", 0.4683, 0.0066, 0.8828], ["Nd", 0.6268, 0.6607, 0.7886], ["O", 0.7891, 0.9294, 0.0247], ["Nd", 0.1371, 0.3955, 0.1031], ["O", 0.2552, 0.8217, 0.7997], ["Si", 0.6862, 0.9504, 0.6833], ["Si", 0.6817, 0.2046, 0.4331], ["O", 0.1109, 0.864, 0.0152], ["O", 0.7456, 0.7566, 0.4109], ["O", 0.8128, 0.2086, 0.3835], ["O", 0.5878, 0.6526, 0.5642]]}, "structure_after_r2scan": {"lattice_angstrom": [[11.304, -0.213, -0.243], [-0.213, 11.291, -0.031], [-0.243, -0.031, 11.63]], "sites_fractional": [["Nd", 0.137, 0.988, 0.3667], ["Nd", 0.8139, 0.9717, 0.393], ["Nd", 0.1517, 0.2413, 0.8337], ["Si", 0.386, 0.4895, 0.7409], ["Si", 0.6885, 0.945, 0.113], ["O", 0.2719, 0.2698, 0.0191], ["O", 0.4968, 0.8159, 0.7916], ["Nd", 0.266, 0.3611, 0.4713], ["O", 0.3577, 0.7552, 0.0476], ["O", 0.9919, 0.968, 0.5339], ["O", 0.0173, 0.3909, 0.394], ["O", 0.1532, 0.799, 0.4242], ["O", 0.5075, 0.5777, 0.0555], ["Nd", 0.6984, 0.6282, 0.1332], ["O", 0.2503, 0.0165, 0.5699], ["O", 0.3118, 0.0068, 0.0234], ["O", 0.6004, 0.2687, 0.3367], ["O", 0.6481, 0.8219, 0.1787], ["Si", 0.6312, 0.7691, 0.4875], ["O", 0.9629, 0.4521, 0.6792], ["Si", 0.9476, 0.0144, 0.6585], ["O", 0.037, 0.37, 0.9272], ["Nd", 0.8642, 0.4654, 0.8924], ["O", 0.5586, 0.9837, 0.0602], ["Nd", 0.1276, 0.822, 0.6212], ["O", 0.3072, 0.401, 0.8162], ["Si", 0.6871, 0.26, 0.9419], ["Nd", 0.8956, 0.8013, 0.895], ["O", 0.4581, 0.332, 0.1782], ["O", 0.0907, 0.5667, 0.1863], ["O", 0.8023, 0.0216, 0.6318], ["O", 0.4066, 0.1895, 0.561], ["O", 0.2847, 0.533, 0.0474], ["O", 0.5887, 0.0506, 0.72], ["O", 0.0873, 0.0847, 0.953], ["Si", 0.966, 0.5973, 0.1226], ["Nd", 0.0481, 0.6295, 0.3764], ["O", 0.989, 0.1485, 0.6948], ["O", 0.3599, 0.0056, 0.317], ["O", 0.6669, 0.3798, 0.0181], ["Nd", 0.9306, 0.2868, 0.5589], ["O", 0.7817, 0.1918, 0.0231], ["O", 0.4444, 0.4339, 0.3832], ["O", 0.3798, 0.475, 0.6048], ["O", 0.7429, 0.6452, 0.9423], ["Nd", 0.3326, 0.1604, 0.1753], ["Nd", 0.7717, 0.3076, 0.1941], ["Si", 0.9659, 0.5968, 0.6802], ["O", 0.3993, 0.656, 0.24], ["O", 0.7312, 0.8629, 0.7836], ["Nd", 0.1889, 0.6925, 0.9304], ["O", 0.6466, 0.4694, 0.255], ["O", 0.0728, 0.6622, 0.761], ["Nd", 0.4463, 0.39, 0.9822], ["O", 0.8978, 0.6841, 0.2035], ["O", 0.9925, 0.6346, 0.9897], ["O", 0.8793, 0.4759, 0.106], ["O", 0.7416, 0.0445, 0.2058], ["O", 0.3533, 0.7785, 0.5987], ["Si", 0.2904, 0.1423, 0.6329], ["Si", 0.5322, 0.3882, 0.29], ["Si", 0.1673, 0.992, 0.0261], ["O", 0.6248, 0.0741, 0.4499], ["O", 0.9824, 0.6607, 0.5585], ["O", 0.1968, 0.2481, 0.6273], ["O", 0.8449, 0.6275, 0.7474], ["Nd", 0.4477, 0.9795, 0.5009], ["Si", 0.3861, 0.626, 0.1035], ["Nd", 0.5622, 0.2624, 0.7003], ["Si", 0.3715, 0.7672, 0.7364], ["O", 0.6205, 0.8776, 0.584], ["O", 0.7395, 0.3024, 0.8193], ["O", 0.9755, 0.2539, 0.203], ["O", 0.0592, 0.1748, 0.4221], ["O", 0.5169, 0.8071, 0.4009], ["O", 0.9603, 0.9635, 0.2753], ["O", 0.6969, 0.2811, 0.5599], ["O", 0.2156, 0.5451, 0.4373], ["O", 0.1934, 0.2847, 0.2772], ["Nd", 0.9361, 0.0616, 0.1084], ["Nd", 0.3982, 0.6288, 0.4477], ["Nd", 0.4477, 0.8626, 0.2035], ["Si", 0.0541, 0.2732, 0.3234], ["O", 0.3333, 0.1262, 0.7674], ["O", 0.9865, 0.9131, 0.7479], ["O", 0.5244, 0.4678, 0.7869], ["O", 0.5518, 0.2064, 0.9087], ["O", 0.1503, 0.0387, 0.1605], ["O", 0.357, 0.6273, 0.7791], ["Nd", 0.4563, 0.001, 0.8826], ["Nd", 0.6373, 0.6652, 0.7693], ["O", 0.796, 0.9189, 0.0269], ["Nd", 0.1344, 0.3902, 0.0968], ["O", 0.2676, 0.8363, 0.7966], ["Si", 0.687, 0.9556, 0.6886], ["Si", 0.6782, 0.2068, 0.44], ["O", 0.1033, 0.8621, 0.0019], ["O", 0.7534, 0.781, 0.4274], ["O", 0.8121, 0.2062, 0.3925], ["O", 0.5931, 0.6514, 0.5571]]}, "run_times": ["r²SCAN and HSE06 on the channel's crystal in our DFT code (8 atoms): 8 s on 16 vCPUs (Intel Xeon).", "melt, quench and vibrations of the glass with PET-MAD, 6 runs (100 atoms): 1,886 to 2,344 s each on 4 vCPUs (AMD EPYC).", "r²SCAN relaxation of the glass in our DFT code, 6 runs (100 atoms): 106 to 655 s each on 16 vCPUs (AMD EPYC, Intel Xeon).", "levels of the glass in our DFT code, once with HSE06 and twice with dielectric-dependent PBE0, 6 runs (100 atoms): 160 to 350 s each on 16 vCPUs (AMD EPYC, Intel Xeon).", "melt and quench of the insulator on the channel with PET-MAD, 10 runs (280 atoms): 775 to 2,357 s each on 16 vCPUs (AMD EPYC, Intel Xeon).", "r²SCAN relaxation of the stack in our DFT code, 10 runs (376 atoms): 218 to 390 s each on 16 vCPUs (AMD EPYC, Intel Xeon)."]}